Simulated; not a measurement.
{"material": "amorphous Ti₀.₉B₀.₁O₁.₁₉N₀.₅₁ on GaN", "family": "amorphous insulators on GaN and silicon carbide", "design": {"channel": "GaN", "host": "Ti", "guest": "B", "share": 0.1, "nitrogen": 0.3}, "what": "one periodic stack of amorphous Ti₀.₉B₀.₁O₁.₁₉N₀.₅₁ and GaN(0001), with two interfaces", "formula": "Ga120Ti39B4H18N144O57", "method": "Quenched from the melt with the learned potential PET-MAD, and partly relaxed in r²SCAN with the channel's inner planes held. The barriers use this stack's line-up, HSE06 edges for the channel, and dielectric-dependent PBE0 edges for the vibrating glass. The channel is two mirrored halves, whose backs are capped with hydrogen and face each other across a gap.", "check_against_measurements": {"summary": "Barriers for holes were compared with 18 photoemission values from three groups, mostly of simple oxides on GaN. A change of insulator within one group's values was 0.63 eV off, against 1.03 eV for predicting no change, but among the metal oxides alone it was hardly better than predicting no change. Barriers for electrons failed the same check (1.6 eV off, no better than no change), and oxynitrides, the interface's own dipole and the other properties are unchecked.", "properties": {"barrier for holes": {"bar": "missed, with an error in a change of 0.63 eV, where 0.5 was allowed and predicting no change gives 1.03", "least_change_taken_as_resolved": "0.65 eV"}}, "failed": {"barrier for electrons": "an error in a change of 1.63 eV, against a bar of 0.50 and 1.60 for predicting no change"}}, "known_limit": "Against 12 measured cases on GaN and SiC, ten of this method's conduction edges were within about 0.8 eV, as often high as low. MgO's was about 3 eV too low, and that of an oxide of Al and Ti 1.5 eV too high. So a change in the barrier for electrons between insulators was no better than predicting none.", "caveats": ["By our own rule, a cell is partly crystallised if its cations' strongest Bragg peak is over half a perfect crystal's. Glassy ones have 0.15 to 0.4 of it, and some lie between.", "The hybrid's gaps of these glasses can miss those of real films by about 2 eV either way. Silica's is 9.9 eV against a measured 8.9 (Afanas'ev and Stesmans, 2000), and MgO's barriers on GaN are 2.3 eV for holes and 0.1 for electrons, against a measured 1.2 and 2.8 (Supardan and colleagues, 2019)."], "against_photoemission": "This very pair wasn't compared. In the check's TiO₂ on GaN, the insulator's conduction edge over the channel's valence edge is 0.53 eV above one group's measured value, and the barrier for holes is 0.34 eV above one group's measured value. Nitrogen moves the valence edge, and this design may miss by another amount.", "quench_ps": 14.4, "partly_crystallised": false, "strongest_bragg_peak_of_the_cations": 0.213, "barriers_ev": {"electrons": 0.334, "holes": -0.196}, "r2scan_gap_at_one_k_point_ev": 1.97, "largest_force_left_ev_angstrom": 0.07, "structure_from_learned_potential": {"lattice_angstrom": [[9.567, 5.524, 0.0], [-9.567, 5.524, 0.0], [0.0, 0.0, 45.75]], "sites_fractional": [["Ga", 0.9964, 0.5032, 0.6106], ["Ga", 0.1682, 0.8345, 0.6112], ["Ga", 0.0038, 0.0002, 0.6126], ["Ga", 0.168, 0.338, 0.6093], ["Ga", 0.3297, 0.6666, 0.6104], ["Ga", 0.3444, 0.1671, 0.6191], ["Ga", 0.4912, 0.4956, 0.614], ["Ga", 0.6623, 0.8286, 0.6107], ["Ga", 0.5045, 0.0015, 0.6143], ["Ga", 0.6719, 0.3411, 0.615], ["Ga", 0.8345, 0.6707, 0.6134], ["Ga", 0.8381, 0.1668, 0.613], ["N", 0.1649, 0.6676, 0.5975], ["N", 0.3378, 0.003, 0.6003], ["N", 0.1742, 0.1686, 0.6008], ["N", 0.3336, 0.5034, 0.5974], ["N", 0.4984, 0.8345, 0.5981], ["N", 0.5018, 0.3335, 0.6008], ["N", 0.6623, 0.6602, 0.5994], ["N", 0.8333, 0.9963, 0.5993], ["N", 0.6719, 0.1719, 0.6008], ["N", 0.8304, 0.5037, 0.5983], ["N", 0.0005, 0.8348, 0.5984], ["N", 0.9996, 0.3366, 0.5983], ["Ga", 0.1665, 0.6669, 0.5554], ["Ga", 0.3345, 0.0015, 0.5573], ["Ga", 0.1691, 0.166, 0.5572], ["Ga", 0.3344, 0.5009, 0.5554], ["Ga", 0.4997, 0.8341, 0.5559], ["Ga", 0.5, 0.3327, 0.5577], ["Ga", 0.6657, 0.6647, 0.5566], ["Ga", 0.8336, 0.9996, 0.5563], ["Ga", 0.6673, 0.1678, 0.5573], ["Ga", 0.8319, 0.5001, 0.5561], ["Ga", 0.9995, 0.833, 0.556], ["Ga", 0.9995, 0.3337, 0.5557], ["N", 0.0, 0.5, 0.5425], ["N", 0.1667, 0.8333, 0.5425], ["N", 0.0, 0.0, 0.5425], ["N", 0.1667, 0.3333, 0.5425], ["N", 0.3333, 0.6667, 0.5425], ["N", 0.3333, 0.1667, 0.5425], ["N", 0.5, 0.5, 0.5425], ["N", 0.6667, 0.8333, 0.5425], ["N", 0.5, 0.0, 0.5425], ["N", 0.6667, 0.3333, 0.5425], ["N", 0.8333, 0.6667, 0.5425], ["N", 0.8333, 0.1667, 0.5425], ["Ga", 0.0, 0.5, 0.4997], ["Ga", 0.1667, 0.8333, 0.4997], ["Ga", 0.0, 0.0, 0.4997], ["Ga", 0.1667, 0.3333, 0.4997], ["Ga", 0.3333, 0.6667, 0.4997], ["Ga", 0.3333, 0.1667, 0.4997], ["Ga", 0.5, 0.5, 0.4997], ["Ga", 0.6667, 0.8333, 0.4997], ["Ga", 0.5, 0.0, 0.4997], ["Ga", 0.6667, 0.3333, 0.4997], ["Ga", 0.8333, 0.6667, 0.4997], ["Ga", 0.8333, 0.1667, 0.4997], ["N", 0.1667, 0.6667, 0.4858], ["N", 0.3333, 1.0, 0.4858], ["N", 0.1667, 0.1667, 0.4858], ["N", 0.3333, 0.5, 0.4858], ["N", 0.5, 0.8333, 0.4858], ["N", 0.5, 0.3333, 0.4858], ["N", 0.6667, 0.6667, 0.4858], ["N", 0.8333, 1.0, 0.4858], ["N", 0.6667, 0.1667, 0.4858], ["N", 0.8333, 0.5, 0.4858], ["N", 0.0, 0.8333, 0.4858], ["N", 1.0, 0.3333, 0.4858], ["Ga", 0.1667, 0.6667, 0.443], ["Ga", 0.3333, 1.0, 0.443], ["Ga", 0.1667, 0.1667, 0.443], ["Ga", 0.3333, 0.5, 0.443], ["Ga", 0.5, 0.8333, 0.443], ["Ga", 0.5, 0.3333, 0.443], ["Ga", 0.6667, 0.6667, 0.443], ["Ga", 0.8333, 1.0, 0.443], ["Ga", 0.6667, 0.1667, 0.443], ["Ga", 0.8333, 0.5, 0.443], ["Ga", 0.0, 0.8333, 0.443], ["Ga", 1.0, 0.3333, 0.443], ["N", 0.0, 0.5, 0.429], ["N", 0.1667, 0.8333, 0.429], ["N", 0.0, 0.0, 0.429], ["N", 0.1667, 0.3333, 0.429], ["N", 0.3333, 0.6667, 0.429], ["N", 0.3333, 0.1667, 0.429], ["N", 0.5, 0.5, 0.429], ["N", 0.6667, 0.8333, 0.429], ["N", 0.5, 0.0, 0.429], ["N", 0.6667, 0.3333, 0.429], ["N", 0.8333, 0.6667, 0.429], ["N", 0.8333, 0.1667, 0.429], ["Ga", 0.0, 0.5, 0.3862], ["Ga", 0.1667, 0.8333, 0.3862], ["Ga", 0.0, 0.0, 0.3862], ["Ga", 0.1667, 0.3333, 0.3862], ["Ga", 0.3333, 0.6667, 0.3862], ["Ga", 0.3333, 0.1667, 0.3862], ["Ga", 0.5, 0.5, 0.3862], ["Ga", 0.6667, 0.8333, 0.3862], ["Ga", 0.5, 0.0, 0.3862], ["Ga", 0.6667, 0.3333, 0.3862], ["Ga", 0.8333, 0.6667, 0.3862], ["Ga", 0.8333, 0.1667, 0.3862], ["N", 0.1667, 0.6667, 0.3722], ["N", 0.3333, 1.0, 0.3722], ["N", 0.1667, 0.1667, 0.3722], ["N", 0.3333, 0.5, 0.3722], ["N", 0.5, 0.8333, 0.3722], ["N", 0.5, 0.3333, 0.3722], ["N", 0.6667, 0.6667, 0.3722], ["N", 0.8333, 1.0, 0.3722], ["N", 0.6667, 0.1667, 0.3722], ["N", 0.8333, 0.5, 0.3722], ["N", 0.0, 0.8333, 0.3722], ["N", 1.0, 0.3333, 0.3722], ["H", 0.3333, 1.0, 0.3499], ["H", 0.1667, 0.1667, 0.3499], ["H", 0.3333, 0.5, 0.3499], ["H", 0.5, 0.8333, 0.3499], ["H", 0.6667, 0.6667, 0.3499], ["H", 0.6667, 0.1667, 0.3499], ["H", 0.8333, 0.5, 0.3499], ["H", 0.0, 0.8333, 0.3499], ["H", 1.0, 0.3333, 0.3499], ["Ga", 0.997, 0.4991, 0.9996], ["Ga", 0.1638, 0.834, 0.9999], ["Ga", 0.995, 0.998, 0.9987], ["Ga", 0.1652, 0.3314, 0.9992], ["Ga", 0.3299, 0.6653, 0.0002], ["Ga", 0.3325, 0.1678, 0.0006], ["Ga", 0.4988, 0.5009, 0.0022], ["Ga", 0.664, 0.8347, 0.0014], ["Ga", 0.4956, 1.0, 0.0016], ["Ga", 0.6644, 0.3356, 0.0001], ["Ga", 0.8327, 0.6695, 0.9999], ["Ga", 0.8308, 0.1662, 0.9987], ["N", 0.163, 0.6665, 0.0132], ["N", 0.329, 0.0001, 0.0145], ["N", 0.1635, 0.1647, 0.0133], ["N", 0.329, 0.4978, 0.0145], ["N", 0.4969, 0.8332, 0.0147], ["N", 0.4986, 0.3332, 0.0146], ["N", 0.6655, 0.6687, 0.0148], ["N", 0.8315, 0.0014, 0.0139], ["N", 0.6646, 0.1678, 0.0136], ["N", 0.8312, 0.502, 0.0139], ["N", 0.9988, 0.8353, 0.0142], ["N", 0.9993, 0.3321, 0.0132], ["Ga", 0.166, 0.6667, 0.0564], ["Ga", 0.3325, 0.9998, 0.057], ["Ga", 0.1662, 0.1664, 0.0564], ["Ga", 0.3324, 0.4995, 0.0569], ["Ga", 0.4997, 0.833, 0.0571], ["Ga", 0.5002, 0.333, 0.0571], ["Ga", 0.6671, 0.6672, 0.0572], ["Ga", 0.8337, 0.0006, 0.0566], ["Ga", 0.6669, 0.1669, 0.0566], ["Ga", 0.8331, 0.5004, 0.0566], ["Ga", 1.0, 0.834, 0.0566], ["Ga", 0.0002, 0.3331, 0.0563], ["N", 0.0, 0.5, 0.0708], ["N", 0.1667, 0.8333, 0.0708], ["N", 0.0, 0.0, 0.0708], ["N", 0.1667, 0.3333, 0.0708], ["N", 0.3333, 0.6667, 0.0708], ["N", 0.3333, 0.1667, 0.0708], ["N", 0.5, 0.5, 0.0708], ["N", 0.6667, 0.8333, 0.0708], ["N", 0.5, 0.0, 0.0708], ["N", 0.6667, 0.3333, 0.0708], ["N", 0.8333, 0.6667, 0.0708], ["N", 0.8333, 0.1667, 0.0708], ["Ga", 0.0, 0.5, 0.1135], ["Ga", 0.1667, 0.8333, 0.1135], ["Ga", 0.0, 0.0, 0.1135], ["Ga", 0.1667, 0.3333, 0.1135], ["Ga", 0.3333, 0.6667, 0.1135], ["Ga", 0.3333, 0.1667, 0.1135], ["Ga", 0.5, 0.5, 0.1135], ["Ga", 0.6667, 0.8333, 0.1135], ["Ga", 0.5, 0.0, 0.1135], ["Ga", 0.6667, 0.3333, 0.1135], ["Ga", 0.8333, 0.6667, 0.1135], ["Ga", 0.8333, 0.1667, 0.1135], ["N", 0.1667, 0.6667, 0.1275], ["N", 0.3333, 1.0, 0.1275], ["N", 0.1667, 0.1667, 0.1275], ["N", 0.3333, 0.5, 0.1275], ["N", 0.5, 0.8333, 0.1275], ["N", 0.5, 0.3333, 0.1275], ["N", 0.6667, 0.6667, 0.1275], ["N", 0.8333, 1.0, 0.1275], ["N", 0.6667, 0.1667, 0.1275], ["N", 0.8333, 0.5, 0.1275], ["N", 0.0, 0.8333, 0.1275], ["N", 1.0, 0.3333, 0.1275], ["Ga", 0.1667, 0.6667, 0.1703], ["Ga", 0.3333, 1.0, 0.1703], ["Ga", 0.1667, 0.1667, 0.1703], ["Ga", 0.3333, 0.5, 0.1703], ["Ga", 0.5, 0.8333, 0.1703], ["Ga", 0.5, 0.3333, 0.1703], ["Ga", 0.6667, 0.6667, 0.1703], ["Ga", 0.8333, 1.0, 0.1703], ["Ga", 0.6667, 0.1667, 0.1703], ["Ga", 0.8333, 0.5, 0.1703], ["Ga", 0.0, 0.8333, 0.1703], ["Ga", 1.0, 0.3333, 0.1703], ["N", 0.0, 0.5, 0.1843], ["N", 0.1667, 0.8333, 0.1843], ["N", 0.0, 0.0, 0.1843], ["N", 0.1667, 0.3333, 0.1843], ["N", 0.3333, 0.6667, 0.1843], ["N", 0.3333, 0.1667, 0.1843], ["N", 0.5, 0.5, 0.1843], ["N", 0.6667, 0.8333, 0.1843], ["N", 0.5, 0.0, 0.1843], ["N", 0.6667, 0.3333, 0.1843], ["N", 0.8333, 0.6667, 0.1843], ["N", 0.8333, 0.1667, 0.1843], ["Ga", 0.0, 0.5, 0.2271], ["Ga", 0.1667, 0.8333, 0.2271], ["Ga", 0.0, 0.0, 0.2271], ["Ga", 0.1667, 0.3333, 0.2271], ["Ga", 0.3333, 0.6667, 0.2271], ["Ga", 0.3333, 0.1667, 0.2271], ["Ga", 0.5, 0.5, 0.2271], ["Ga", 0.6667, 0.8333, 0.2271], ["Ga", 0.5, 0.0, 0.2271], ["Ga", 0.6667, 0.3333, 0.2271], ["Ga", 0.8333, 0.6667, 0.2271], ["Ga", 0.8333, 0.1667, 0.2271], ["N", 0.1667, 0.6667, 0.2411], ["N", 0.3333, 1.0, 0.2411], ["N", 0.1667, 0.1667, 0.2411], ["N", 0.3333, 0.5, 0.2411], ["N", 0.5, 0.8333, 0.2411], ["N", 0.5, 0.3333, 0.2411], ["N", 0.6667, 0.6667, 0.2411], ["N", 0.8333, 1.0, 0.2411], ["N", 0.6667, 0.1667, 0.2411], ["N", 0.8333, 0.5, 0.2411], ["N", 0.0, 0.8333, 0.2411], ["N", 1.0, 0.3333, 0.2411], ["H", 0.3333, 1.0, 0.2634], ["H", 0.1667, 0.1667, 0.2634], ["H", 0.3333, 0.5, 0.2634], ["H", 0.5, 0.8333, 0.2634], ["H", 0.6667, 0.6667, 0.2634], ["H", 0.6667, 0.1667, 0.2634], ["H", 0.8333, 0.5, 0.2634], ["H", 0.0, 0.8333, 0.2634], ["H", 1.0, 0.3333, 0.2634], ["O", 0.9982, 0.4784, 0.8478], ["Ti", 0.8192, 0.0271, 0.9348], ["O", 0.147, 0.7824, 0.7474], ["N", 0.1357, 0.0358, 0.8214], ["B", 0.4998, 0.4792, 0.8951], ["Ti", 0.9953, 0.0114, 0.798], ["O", 0.7025, 0.3661, 0.6567], ["N", 0.5325, 0.9991, 0.6557], ["N", 0.267, 0.2692, 0.6888], ["O", 0.0333, 0.0062, 0.6545], ["N", 0.5979, 0.9954, 0.8063], ["Ti", 0.1715, 0.2019, 0.7329], ["O", 0.253, 0.6753, 0.7959], ["Ti", 0.8867, 0.2672, 0.7946], ["Ti", 0.4147, 0.8597, 0.7892], ["N", 0.408, 0.1783, 0.6593], ["O", 0.9016, 0.1654, 0.6503], ["O", 0.1735, 0.0158, 0.9181], ["Ti", 0.0674, 0.5931, 0.8145], ["N", 0.5051, 0.501, 0.9606], ["Ti", 0.4432, 0.2082, 0.7796], ["O", 0.6649, 0.1547, 0.8639], ["N", 0.3769, 0.3789, 0.9115], ["O", 0.4265, 0.4544, 0.6529], ["O", 0.4437, 0.8944, 0.7496], ["Ti", 0.1312, 0.6112, 0.6757], ["O", 0.8385, 0.3616, 0.9027], ["Ti", 0.344, 0.0212, 0.934], ["B", 0.3891, 0.2478, 0.6842], ["Ti", 0.5304, 0.563, 0.7822], ["Ti", 0.2382, 0.9539, 0.8302], ["O", 0.1768, 0.3469, 0.6504], ["O", 0.0069, 0.6693, 0.696], ["N", 0.8375, 0.7042, 0.9589], ["O", 0.6524, 0.5583, 0.69], ["N", 0.8197, 0.1657, 0.9567], ["O", 0.7593, 0.3017, 0.8173], ["Ti", 0.4716, 0.8212, 0.6703], ["Ti", 0.2173, 0.4977, 0.7726], ["Ti", 0.8245, 0.3691, 0.8622], ["N", 0.6344, 0.5109, 0.9099], ["N", 0.9846, 0.0029, 0.9564], ["O", 0.8387, 0.2302, 0.7557], ["Ti", 0.5637, 0.1676, 0.6774], ["Ti", 0.3517, 0.4975, 0.9416], ["B", 0.7505, 0.7342, 0.8254], ["N", 0.8166, 0.8459, 0.8053], ["N", 0.3707, 0.0071, 0.7984], ["O", 0.657, 0.8389, 0.9597], ["O", 0.3808, 0.8895, 0.9117], ["O", 0.0214, 0.49, 0.7422], ["N", 0.0231, 0.032, 0.7546], ["O", 0.7632, 0.7527, 0.8557], ["O", 0.4787, 0.1678, 0.9146], ["Ti", 0.9324, 0.3093, 0.7192], ["Ti", 0.5015, 0.7348, 0.7402], ["N", 0.0571, 0.4175, 0.7967], ["O", 0.5362, 0.8459, 0.8632], ["Ti", 0.7079, 0.7334, 0.6794], ["N", 0.8418, 0.6994, 0.6553], ["N", 0.5892, 0.4178, 0.7735], ["O", 0.4969, 0.2983, 0.7049], ["O", 0.3008, 0.7775, 0.6962], ["Ti", 0.6429, 0.1056, 0.7363], ["Ti", 0.5995, 0.7463, 0.8822], ["O", 0.4804, 0.0512, 0.71], ["Ti", 0.5522, 0.1185, 0.8276], ["Ti", 0.6048, 0.4575, 0.7312], ["Ti", 0.9748, 0.6155, 0.747], ["Ti", 0.4694, 0.8218, 0.9404], ["O", 0.7149, 0.9641, 0.7478], ["O", 0.9815, 0.1348, 0.9119], ["O", 0.96, 0.7231, 0.9033], ["O", 0.4052, 0.0073, 0.8558], ["O", 0.4585, 0.9717, 0.9617], ["O", 0.3134, 0.2023, 0.7539], ["Ti", 0.8155, 0.5403, 0.6773], ["Ti", 0.7959, 0.6332, 0.883], ["O", 0.3215, 0.6159, 0.7405], ["Ti", 0.6753, 0.6735, 0.9414], ["O", 0.7954, 0.521, 0.7255], ["O", 0.9836, 0.5384, 0.6498], ["O", 0.4866, 0.6767, 0.9164], ["O", 0.8969, 0.1119, 0.8037], ["Ti", 0.6752, 0.4261, 0.8131], ["N", 0.7625, 0.4939, 0.8554], ["N", 0.5099, 0.2674, 0.82], ["O", 0.3512, 0.1743, 0.9596], ["O", 0.6661, 0.3389, 0.9585], ["O", 0.7567, 0.7919, 0.9084], ["O", 0.6159, 0.7831, 0.6499], ["O", 0.9672, 0.4721, 0.9599], ["O", 0.1547, 0.8483, 0.9588], ["Ti", 0.8807, 0.9844, 0.7295], ["O", 0.1522, 0.8276, 0.6515], ["O", 0.5064, 0.558, 0.8714], ["O", 0.8639, 0.8482, 0.7026], ["N", 0.5636, 0.5981, 0.7412], ["O", 0.5745, 0.7994, 0.7009], ["O", 0.0735, 0.4478, 0.6922], ["Ti", 0.048, 0.8548, 0.677], ["O", 0.1274, 0.7655, 0.832], ["Ti", 0.0074, 0.8333, 0.937], ["Ti", 0.7014, 0.9215, 0.7902], ["Ti", 0.123, 0.1464, 0.9334], ["O", 0.9325, 0.5858, 0.7876], ["O", 0.5753, 0.1839, 0.7604], ["Ti", 0.2902, 0.8918, 0.7227], ["Ti", 0.8235, 0.3349, 0.9415], ["O", 0.1506, 0.3372, 0.7469], ["O", 0.1809, 0.9586, 0.704], ["O", 0.6581, 0.5991, 0.8155], ["O", 0.3092, 0.6682, 0.6512], ["O", 0.1924, 0.3276, 0.9576], ["O", 0.3454, 0.4623, 0.7898], ["B", 0.2998, 0.3691, 0.6646], ["Ti", 0.5047, 0.3383, 0.9338], ["N", 0.3421, 0.6602, 0.9591], ["Ti", 0.5328, 0.9904, 0.8831], ["Ti", 0.0417, 0.1703, 0.6698], ["N", 0.7491, 0.2288, 0.7049], ["N", 0.9771, 0.1543, 0.7085], ["O", 0.6492, 0.9699, 0.9121], ["N", 0.5341, 0.7502, 0.783]]}, "structure_after_r2scan": {"lattice_angstrom": [[9.567, 5.524, 0.0], [-9.567, 5.524, 0.0], [0.0, 0.0, 45.75]], "sites_fractional": [["Ga", 0.9975, 0.5029, 0.6108], ["Ga", 0.1681, 0.8336, 0.6117], ["Ga", 0.0047, 0.9993, 0.6131], ["Ga", 0.1683, 0.3367, 0.61], ["Ga", 0.3302, 0.6658, 0.6109], ["Ga", 0.3465, 0.1661, 0.6193], ["Ga", 0.4913, 0.4941, 0.6144], ["Ga", 0.6623, 0.8274, 0.6114], ["Ga", 0.5045, 0.0002, 0.6147], ["Ga", 0.6726, 0.3404, 0.6155], ["Ga", 0.8344, 0.6701, 0.6137], ["Ga", 0.8391, 0.166, 0.6137], ["N", 0.166, 0.6676, 0.5976], ["N", 0.338, 0.0016, 0.6004], ["N", 0.1745, 0.1678, 0.601], ["N", 0.3336, 0.5023, 0.5977], ["N", 0.499, 0.8333, 0.5983], ["N", 0.5028, 0.3331, 0.6008], ["N", 0.662, 0.6594, 0.5996], ["N", 0.8339, 0.9952, 0.5997], ["N", 0.6727, 0.171, 0.6011], ["N", 0.8315, 0.5035, 0.5985], ["N", 0.001, 0.8341, 0.5985], ["N", 0.0004, 0.3359, 0.5985], ["Ga", 0.1667, 0.6671, 0.5557], ["Ga", 0.3347, 0.0015, 0.5575], ["Ga", 0.1691, 0.1661, 0.5575], ["Ga", 0.3343, 0.5008, 0.5557], ["Ga", 0.4998, 0.8341, 0.5562], ["Ga", 0.5001, 0.3328, 0.5579], ["Ga", 0.6657, 0.6647, 0.5569], ["Ga", 0.8337, 0.9994, 0.5567], ["Ga", 0.6675, 0.1678, 0.5576], ["Ga", 0.8319, 0.5002, 0.5564], ["Ga", 0.9997, 0.8331, 0.5563], ["Ga", 0.9997, 0.3336, 0.5561], ["N", 0.0, 0.5, 0.5425], ["N", 0.1667, 0.8333, 0.5425], ["N", 0.0, 0.0, 0.5425], ["N", 0.1667, 0.3333, 0.5425], ["N", 0.3333, 0.6667, 0.5425], ["N", 0.3333, 0.1667, 0.5425], ["N", 0.5, 0.5, 0.5425], ["N", 0.6667, 0.8333, 0.5425], ["N", 0.5, 0.0, 0.5425], ["N", 0.6667, 0.3333, 0.5425], ["N", 0.8333, 0.6667, 0.5425], ["N", 0.8333, 0.1667, 0.5425], ["Ga", 0.0, 0.5, 0.4997], ["Ga", 0.1667, 0.8333, 0.4997], ["Ga", 0.0, 0.0, 0.4997], ["Ga", 0.1667, 0.3333, 0.4997], ["Ga", 0.3333, 0.6667, 0.4997], ["Ga", 0.3333, 0.1667, 0.4997], ["Ga", 0.5, 0.5, 0.4997], ["Ga", 0.6667, 0.8333, 0.4997], ["Ga", 0.5, 0.0, 0.4997], ["Ga", 0.6667, 0.3333, 0.4997], ["Ga", 0.8333, 0.6667, 0.4997], ["Ga", 0.8333, 0.1667, 0.4997], ["N", 0.1667, 0.6667, 0.4858], ["N", 0.3333, 1.0, 0.4858], ["N", 0.1667, 0.1667, 0.4858], ["N", 0.3333, 0.5, 0.4858], ["N", 0.5, 0.8333, 0.4858], ["N", 0.5, 0.3333, 0.4858], ["N", 0.6667, 0.6667, 0.4858], ["N", 0.8333, 1.0, 0.4858], ["N", 0.6667, 0.1667, 0.4858], ["N", 0.8333, 0.5, 0.4858], ["N", 0.0, 0.8333, 0.4858], ["N", 1.0, 0.3333, 0.4858], ["Ga", 0.1667, 0.6667, 0.443], ["Ga", 0.3333, 1.0, 0.443], ["Ga", 0.1667, 0.1667, 0.443], ["Ga", 0.3333, 0.5, 0.443], ["Ga", 0.5, 0.8333, 0.443], ["Ga", 0.5, 0.3333, 0.443], ["Ga", 0.6667, 0.6667, 0.443], ["Ga", 0.8333, 1.0, 0.443], ["Ga", 0.6667, 0.1667, 0.443], ["Ga", 0.8333, 0.5, 0.443], ["Ga", 0.0, 0.8333, 0.443], ["Ga", 1.0, 0.3333, 0.443], ["N", 0.0, 0.5, 0.429], ["N", 0.1667, 0.8333, 0.429], ["N", 0.0, 0.0, 0.429], ["N", 0.1667, 0.3333, 0.429], ["N", 0.3333, 0.6667, 0.429], ["N", 0.3333, 0.1667, 0.429], ["N", 0.5, 0.5, 0.429], ["N", 0.6667, 0.8333, 0.429], ["N", 0.5, 0.0, 0.429], ["N", 0.6667, 0.3333, 0.429], ["N", 0.8333, 0.6667, 0.429], ["N", 0.8333, 0.1667, 0.429], ["Ga", 0.0, 0.5, 0.3862], ["Ga", 0.1667, 0.8333, 0.3862], ["Ga", 0.0, 0.0, 0.3862], ["Ga", 0.1667, 0.3333, 0.3862], ["Ga", 0.3333, 0.6667, 0.3862], ["Ga", 0.3333, 0.1667, 0.3862], ["Ga", 0.5, 0.5, 0.3862], ["Ga", 0.6667, 0.8333, 0.3862], ["Ga", 0.5, 0.0, 0.3862], ["Ga", 0.6667, 0.3333, 0.3862], ["Ga", 0.8333, 0.6667, 0.3862], ["Ga", 0.8333, 0.1667, 0.3862], ["N", 0.1667, 0.6667, 0.3722], ["N", 0.3333, 1.0, 0.3722], ["N", 0.1667, 0.1667, 0.3722], ["N", 0.3333, 0.5, 0.3722], ["N", 0.5, 0.8333, 0.3722], ["N", 0.5, 0.3333, 0.3722], ["N", 0.6667, 0.6667, 0.3722], ["N", 0.8333, 1.0, 0.3722], ["N", 0.6667, 0.1667, 0.3722], ["N", 0.8333, 0.5, 0.3722], ["N", 0.0, 0.8333, 0.3722], ["N", 1.0, 0.3333, 0.3722], ["H", 0.3333, 1.0, 0.3499], ["H", 0.1667, 0.1667, 0.3499], ["H", 0.3333, 0.5, 0.3499], ["H", 0.5, 0.8333, 0.3499], ["H", 0.6667, 0.6667, 0.3499], ["H", 0.6667, 0.1667, 0.3499], ["H", 0.8333, 0.5, 0.3499], ["H", 0.0, 0.8333, 0.3499], ["H", 1.0, 0.3333, 0.3499], ["Ga", 0.9979, 0.4986, 0.9998], ["Ga", 0.1652, 0.8337, 1.0], ["Ga", 0.9968, 0.9981, 0.9987], ["Ga", 0.1668, 0.3312, 0.999], ["Ga", 0.3313, 0.6647, 0.9999], ["Ga", 0.3342, 0.1674, 0.0003], ["Ga", 0.5002, 0.5003, 0.0018], ["Ga", 0.6649, 0.834, 0.0012], ["Ga", 0.4967, 0.9992, 0.0014], ["Ga", 0.6659, 0.3352, 0.0], ["Ga", 0.8342, 0.6695, 0.9999], ["Ga", 0.8321, 0.166, 0.9988], ["N", 0.1644, 0.6663, 0.0133], ["N", 0.3305, 0.9998, 0.0145], ["N", 0.1653, 0.1648, 0.0132], ["N", 0.3305, 0.4972, 0.0145], ["N", 0.4981, 0.8328, 0.0147], ["N", 0.5001, 0.3327, 0.0146], ["N", 0.6668, 0.6685, 0.0147], ["N", 0.8326, 0.0007, 0.0139], ["N", 0.6656, 0.1674, 0.0136], ["N", 0.8323, 0.5016, 0.0139], ["N", 0.0005, 0.8353, 0.0143], ["N", 0.0009, 0.332, 0.0133], ["Ga", 0.1663, 0.6667, 0.0564], ["Ga", 0.3326, 0.9999, 0.0569], ["Ga", 0.1662, 0.1664, 0.0562], ["Ga", 0.3325, 0.4994, 0.0568], ["Ga", 0.4998, 0.8331, 0.057], ["Ga", 0.5002, 0.3331, 0.057], ["Ga", 0.6671, 0.6672, 0.057], ["Ga", 0.8337, 0.0005, 0.0565], ["Ga", 0.6669, 0.1669, 0.0565], ["Ga", 0.8332, 0.5005, 0.0565], ["Ga", 0.0001, 0.8339, 0.0566], ["Ga", 0.0004, 0.333, 0.0562], ["N", 0.0, 0.5, 0.0708], ["N", 0.1667, 0.8333, 0.0708], ["N", 0.0, 0.0, 0.0708], ["N", 0.1667, 0.3333, 0.0708], ["N", 0.3333, 0.6667, 0.0708], ["N", 0.3333, 0.1667, 0.0708], ["N", 0.5, 0.5, 0.0708], ["N", 0.6667, 0.8333, 0.0708], ["N", 0.5, 0.0, 0.0708], ["N", 0.6667, 0.3333, 0.0708], ["N", 0.8333, 0.6667, 0.0708], ["N", 0.8333, 0.1667, 0.0708], ["Ga", 0.0, 0.5, 0.1135], ["Ga", 0.1667, 0.8333, 0.1135], ["Ga", 0.0, 0.0, 0.1135], ["Ga", 0.1667, 0.3333, 0.1135], ["Ga", 0.3333, 0.6667, 0.1135], ["Ga", 0.3333, 0.1667, 0.1135], ["Ga", 0.5, 0.5, 0.1135], ["Ga", 0.6667, 0.8333, 0.1135], ["Ga", 0.5, 0.0, 0.1135], ["Ga", 0.6667, 0.3333, 0.1135], ["Ga", 0.8333, 0.6667, 0.1135], ["Ga", 0.8333, 0.1667, 0.1135], ["N", 0.1667, 0.6667, 0.1275], ["N", 0.3333, 1.0, 0.1275], ["N", 0.1667, 0.1667, 0.1275], ["N", 0.3333, 0.5, 0.1275], ["N", 0.5, 0.8333, 0.1275], ["N", 0.5, 0.3333, 0.1275], ["N", 0.6667, 0.6667, 0.1275], ["N", 0.8333, 1.0, 0.1275], ["N", 0.6667, 0.1667, 0.1275], ["N", 0.8333, 0.5, 0.1275], ["N", 0.0, 0.8333, 0.1275], ["N", 1.0, 0.3333, 0.1275], ["Ga", 0.1667, 0.6667, 0.1703], ["Ga", 0.3333, 1.0, 0.1703], ["Ga", 0.1667, 0.1667, 0.1703], ["Ga", 0.3333, 0.5, 0.1703], ["Ga", 0.5, 0.8333, 0.1703], ["Ga", 0.5, 0.3333, 0.1703], ["Ga", 0.6667, 0.6667, 0.1703], ["Ga", 0.8333, 1.0, 0.1703], ["Ga", 0.6667, 0.1667, 0.1703], ["Ga", 0.8333, 0.5, 0.1703], ["Ga", 0.0, 0.8333, 0.1703], ["Ga", 1.0, 0.3333, 0.1703], ["N", 0.0, 0.5, 0.1843], ["N", 0.1667, 0.8333, 0.1843], ["N", 0.0, 0.0, 0.1843], ["N", 0.1667, 0.3333, 0.1843], ["N", 0.3333, 0.6667, 0.1843], ["N", 0.3333, 0.1667, 0.1843], ["N", 0.5, 0.5, 0.1843], ["N", 0.6667, 0.8333, 0.1843], ["N", 0.5, 0.0, 0.1843], ["N", 0.6667, 0.3333, 0.1843], ["N", 0.8333, 0.6667, 0.1843], ["N", 0.8333, 0.1667, 0.1843], ["Ga", 0.0, 0.5, 0.2271], ["Ga", 0.1667, 0.8333, 0.2271], ["Ga", 0.0, 0.0, 0.2271], ["Ga", 0.1667, 0.3333, 0.2271], ["Ga", 0.3333, 0.6667, 0.2271], ["Ga", 0.3333, 0.1667, 0.2271], ["Ga", 0.5, 0.5, 0.2271], ["Ga", 0.6667, 0.8333, 0.2271], ["Ga", 0.5, 0.0, 0.2271], ["Ga", 0.6667, 0.3333, 0.2271], ["Ga", 0.8333, 0.6667, 0.2271], ["Ga", 0.8333, 0.1667, 0.2271], ["N", 0.1667, 0.6667, 0.2411], ["N", 0.3333, 1.0, 0.2411], ["N", 0.1667, 0.1667, 0.2411], ["N", 0.3333, 0.5, 0.2411], ["N", 0.5, 0.8333, 0.2411], ["N", 0.5, 0.3333, 0.2411], ["N", 0.6667, 0.6667, 0.2411], ["N", 0.8333, 1.0, 0.2411], ["N", 0.6667, 0.1667, 0.2411], ["N", 0.8333, 0.5, 0.2411], ["N", 0.0, 0.8333, 0.2411], ["N", 1.0, 0.3333, 0.2411], ["H", 0.3333, 1.0, 0.2634], ["H", 0.1667, 0.1667, 0.2634], ["H", 0.3333, 0.5, 0.2634], ["H", 0.5, 0.8333, 0.2634], ["H", 0.6667, 0.6667, 0.2634], ["H", 0.6667, 0.1667, 0.2634], ["H", 0.8333, 0.5, 0.2634], ["H", 0.0, 0.8333, 0.2634], ["H", 1.0, 0.3333, 0.2634], ["O", 0.0134, 0.4785, 0.8498], ["Ti", 0.8225, 0.0258, 0.9351], ["O", 0.1441, 0.7684, 0.7486], ["N", 0.1534, 0.0452, 0.8208], ["B", 0.5018, 0.4737, 0.8946], ["Ti", 0.0048, 0.0116, 0.7986], ["O", 0.7059, 0.3686, 0.6565], ["N", 0.5299, 0.9934, 0.6559], ["N", 0.2729, 0.2693, 0.6892], ["O", 0.0344, 0.0043, 0.6548], ["N", 0.6062, 0.994, 0.8067], ["Ti", 0.1783, 0.2012, 0.7334], ["O", 0.26, 0.6697, 0.7986], ["Ti", 0.8935, 0.2634, 0.794], ["Ti", 0.4197, 0.8552, 0.7907], ["N", 0.411, 0.1776, 0.6592], ["O", 0.9033, 0.1639, 0.6508], ["O", 0.1753, 0.013, 0.9181], ["Ti", 0.0744, 0.5905, 0.8161], ["N", 0.5073, 0.4992, 0.9604], ["Ti", 0.4458, 0.2035, 0.7808], ["O", 0.6709, 0.1513, 0.8649], ["N", 0.3798, 0.375, 0.9114], ["O", 0.4288, 0.4556, 0.6532], ["O", 0.447, 0.8892, 0.7511], ["Ti", 0.1287, 0.6063, 0.6766], ["O", 0.8446, 0.3599, 0.9032], ["Ti", 0.3456, 0.0164, 0.9337], ["B", 0.3932, 0.2459, 0.6844], ["Ti", 0.5363, 0.5563, 0.7839], ["Ti", 0.2442, 0.953, 0.8309], ["O", 0.1791, 0.346, 0.651], ["O", 0.0046, 0.6652, 0.6957], ["N", 0.8393, 0.7024, 0.959], ["O", 0.6548, 0.5593, 0.6913], ["N", 0.8231, 0.1651, 0.957], ["O", 0.7714, 0.2978, 0.8185], ["Ti", 0.4681, 0.8168, 0.6716], ["Ti", 0.2299, 0.4934, 0.7754], ["Ti", 0.8372, 0.3678, 0.8625], ["N", 0.636, 0.5068, 0.9093], ["N", 0.9862, 0.0004, 0.9565], ["O", 0.8381, 0.2147, 0.7551], ["Ti", 0.5614, 0.1573, 0.6791], ["Ti", 0.3547, 0.4955, 0.9412], ["B", 0.7619, 0.7315, 0.826], ["N", 0.8292, 0.8465, 0.8068], ["N", 0.3786, 0.0037, 0.7997], ["O", 0.6583, 0.8361, 0.9598], ["O", 0.3831, 0.886, 0.912], ["O", 0.0091, 0.4746, 0.7426], ["N", 0.0267, 0.0293, 0.7551], ["O", 0.7669, 0.7455, 0.8563], ["O", 0.4805, 0.1648, 0.9149], ["Ti", 0.9264, 0.3017, 0.7187], ["Ti", 0.5027, 0.7264, 0.7418], ["N", 0.0622, 0.4146, 0.7971], ["O", 0.5426, 0.8435, 0.8635], ["Ti", 0.706, 0.7331, 0.6803], ["N", 0.8402, 0.6975, 0.6554], ["N", 0.5953, 0.4134, 0.7736], ["O", 0.5017, 0.2924, 0.705], ["O", 0.2972, 0.7696, 0.6972], ["Ti", 0.6384, 0.0924, 0.7379], ["Ti", 0.6008, 0.7379, 0.8817], ["O", 0.4776, 0.0396, 0.7108], ["Ti", 0.5598, 0.1159, 0.8285], ["Ti", 0.605, 0.4507, 0.7318], ["Ti", 0.9681, 0.6025, 0.7489], ["Ti", 0.4718, 0.8186, 0.9403], ["O", 0.7133, 0.9496, 0.7486], ["O", 0.9841, 0.1317, 0.9119], ["O", 0.9637, 0.7211, 0.9039], ["O", 0.4107, 0.0062, 0.8568], ["O", 0.4602, 0.968, 0.9617], ["O", 0.3171, 0.1935, 0.7544], ["Ti", 0.8133, 0.5389, 0.6773], ["Ti", 0.8001, 0.6272, 0.8832], ["O", 0.3202, 0.6138, 0.7432], ["Ti", 0.6779, 0.6706, 0.9411], ["O", 0.7959, 0.5163, 0.7262], ["O", 0.9875, 0.5376, 0.6496], ["O", 0.4867, 0.6735, 0.9162], ["O", 0.9064, 0.1104, 0.8036], ["Ti", 0.6911, 0.426, 0.8125], ["N", 0.7763, 0.4933, 0.8555], ["N", 0.5254, 0.2686, 0.8204], ["O", 0.3529, 0.1726, 0.9596], ["O", 0.6684, 0.3372, 0.9586], ["O", 0.7566, 0.7901, 0.9088], ["O", 0.6168, 0.7846, 0.6506], ["O", 0.9688, 0.4715, 0.9602], ["O", 0.1572, 0.8464, 0.959], ["Ti", 0.8844, 0.9857, 0.7302], ["O", 0.1528, 0.8283, 0.6517], ["O", 0.5042, 0.5514, 0.8708], ["O", 0.8641, 0.8487, 0.7029], ["N", 0.5606, 0.5891, 0.7426], ["O", 0.5697, 0.788, 0.7019], ["O", 0.069, 0.4411, 0.6925], ["Ti", 0.0472, 0.8512, 0.6777], ["O", 0.1253, 0.7655, 0.8314], ["Ti", 0.0107, 0.8316, 0.9371], ["Ti", 0.706, 0.9151, 0.7912], ["Ti", 0.1256, 0.1445, 0.9333], ["O", 0.9293, 0.5721, 0.7895], ["O", 0.5765, 0.1775, 0.7611], ["Ti", 0.2853, 0.8818, 0.7244], ["Ti", 0.8262, 0.3336, 0.9419], ["O", 0.1668, 0.3374, 0.7491], ["O", 0.1794, 0.9498, 0.7053], ["O", 0.6746, 0.5978, 0.815], ["O", 0.3108, 0.6683, 0.6515], ["O", 0.1947, 0.326, 0.9576], ["O", 0.3544, 0.4552, 0.7935], ["B", 0.3024, 0.3683, 0.6652], ["Ti", 0.5067, 0.3342, 0.9338], ["N", 0.3445, 0.6564, 0.959], ["Ti", 0.5386, 0.9881, 0.8833], ["Ti", 0.0439, 0.1686, 0.6702], ["N", 0.7413, 0.2149, 0.705], ["N", 0.9845, 0.155, 0.7092], ["O", 0.6526, 0.9713, 0.9131], ["N", 0.5408, 0.7445, 0.7848]]}, "definitions": "The barrier for holes is the channel's valence edge less the insulator's, and that for electrons is the insulator's conduction edge less the channel's. By our own rule, the glass's valence edge passes over one filled level for every 20 anions, which in oxides usually puts it 0.2 to 0.7 eV under the highest, and with nitrogen can put it further. Its conduction edge passes over up to as many empty levels that are spread over fewer than ten atoms.", "run_times": ["r²SCAN and HSE06 on the channel's crystal (4 atoms): 11 s on 16 vCPUs (Intel Xeon).", "melt, quench and vibrations of the glass with PET-MAD, 6 runs (108 atoms): 790 to 1,838 s each on 4 vCPUs (AMD EPYC, Intel Xeon).", "r²SCAN relaxation of the glass in the DFT code, 6 runs (108 atoms): 291 to 974 s each on 16 vCPUs (AMD EPYC, Intel Xeon).", "levels of the glass in the DFT code, once with HSE06 and twice with dielectric-dependent PBE0, 6 runs (108 atoms): 263 to 928 s each on 16 vCPUs (AMD EPYC, Intel Xeon).", "melt and quench of the insulator on the channel with PET-MAD, 10 runs (292 atoms): 612 to 6,033 s each on 16 vCPUs (AMD EPYC, Intel Xeon).", "r²SCAN relaxation of the stack in the DFT code, 10 runs (382 atoms): 418 to 1,935 s each on 16 vCPUs (AMD EPYC, Intel Xeon)."]}